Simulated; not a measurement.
{"formula": "PdAu5Zn2", "space_group": "Pbam", "property": "plasma frequency and Fermi velocity", "method": {"name": "r²SCAN", "program": "The DFT code and BoltzTraP2 26.3.1", "known_error": "In our tests on 28 metals, its plasma frequencies missed the measured ones by 13% in the median and were mostly too high, most of all in the magnets Fe and FeSn, at 1.7 and 2.6 times the measured."}, "notes": ["BoltzTraP2 interpolated the bands from 6463 irreducible k-points. The sums over the Fermi surface are at 300 K, without spin–orbit coupling. The plasma frequency is Drude's, unscreened. All electrons are taken to have one mean free path λ, which isn't calculated. Correlations that make electrons heavier are left out."], "values": {"plasma_frequency_eV": 5.39, "rms_fermi_velocity_1e5_m_per_s": 7.38, "resistivity_times_mean_free_path_1e-16_ohm_m2": 13.4, "lowest_plasma_frequency_eV": 5.06, "highest_plasma_frequency_eV": 5.8, "resistivity_times_mean_free_path_along_best_axis_1e-16_ohm_m2": 12.0, "resistivity_times_mean_free_path_along_worst_axis_1e-16_ohm_m2": 14.8}, "structure": {"cell": {"a": 5.713, "b": 11.329, "c": 4.015}, "sites": [["Pd", "2a", 0, 0, 0], ["Au", "2c", 0, 0.5, 0], ["Au", "4g", 0.0027, 0.25, 0], ["Au", "4h", 0.2493, 0.1246, 0.5], ["Zn", "4h", 0.2344, 0.8816, 0.5]], "relaxed_in": "r²SCAN", "starting_structure": "a calculated one from the Alexandria database"}, "ground_state": {"method": "r²SCAN", "program": "dft", "energy_above_hull_meV_per_atom": 14, "magnetic_order": "none"}, "notes_on_the_results": {"notes": ["The plasma frequency is 5.80 eV along c, 5.30 along a and 5.06 along b, with a root mean square of 5.39. On their own k-mesh, these sums have 0.33 states per eV and atom at the Fermi level.", "The resistivity times λ is 12.0 × 10⁻¹⁶ Ω m² along c, 13.7 along a and 14.8 along b, with a harmonic mean of 13.4."]}, "run_times": {"this_property": ["r²SCAN single point with band energies, 23 runs (16 atoms, 180 k-points): from 16 s (bands at 64 k-points) to 2.1 min (bands at 320 k-points) on 16 vCPUs, summing to 18 min.", "BoltzTraP2, band interpolation and Boltzmann transport, 5 runs (16 atoms): from 11 s (7 bands, 64 irreducible k-points) to 84 s (8 bands, 2,448 irreducible k-points) on 4 vCPUs (AMD EPYC), summing to 2.6 min.", "BoltzTraP2, band interpolation and Boltzmann transport (16 atoms, 8 bands, 6,463 irreducible k-points): 2.6 min on 32 vCPUs (AMD EPYC).", "Together these used 6.3 vCPU-hours."]}}